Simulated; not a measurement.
{"formula": "Zr6Rh5Zn", "space_group": "Immm", "property": "plasma frequency and Fermi velocity", "method": {"name": "r²SCAN", "program": "The DFT code and BoltzTraP2 26.3.1", "known_error": "In our tests on 28 metals, its plasma frequencies missed the measured ones by 13% in the median and were mostly too high, most of all in the magnets Fe and FeSn, at 1.7 and 2.6 times the measured."}, "notes": ["BoltzTraP2 interpolated the bands from 2887 irreducible k-points. The sums over the Fermi surface are at 300 K, without spin–orbit coupling. The plasma frequency is Drude's, unscreened. All electrons are taken to have one mean free path λ, which isn't calculated. Correlations that make electrons heavier are left out."], "structure": {"cell": {"a": 4.585, "b": 6.532, "c": 14.364}, "sites": [["Zr", "4g", 0, 0.2436, 0], ["Zr", "8l", 0, 0.2482, 0.3302], ["Rh", "2b", 0, 0.5, 0.5], ["Rh", "4i", 0, 0, 0.1672], ["Rh", "4j", 0.5, 0, 0.3571], ["Zn", "2c", 0.5, 0.5, 0]], "relaxed_in": "r²SCAN", "starting_structure": "a calculated one from the Alexandria database"}, "values": {"plasma_frequency_eV": 3.3, "rms_fermi_velocity_1e5_m_per_s": 3.39, "resistivity_times_mean_free_path_1e-16_ohm_m2": 16.3, "lowest_plasma_frequency_eV": 2.71, "highest_plasma_frequency_eV": 3.65, "resistivity_times_mean_free_path_along_best_axis_1e-16_ohm_m2": 13.2, "resistivity_times_mean_free_path_along_worst_axis_1e-16_ohm_m2": 23.3}, "ground_state": {"method": "r²SCAN", "program": "dft", "energy_above_hull_meV_per_atom": 76, "magnetic_order": "none"}, "notes_on_the_results": {"notes": ["The plasma frequency is 3.65 eV along b, 3.46 along a and 2.71 along c, with a root mean square of 3.30. On their own k-mesh, these sums have 0.65 states per eV and atom at the Fermi level.", "The resistivity times λ is 13.2 × 10⁻¹⁶ Ω m² along b, 15.3 along a and 23.3 along c, with a harmonic mean of 16.3."]}, "run_times": {"this_property": ["r²SCAN single point with band energies, 12 runs (12 atoms, 240 k-points): from 11 s (bands at 188 k-points) to 58 s (bands at 963 k-points) on 16 vCPUs, summing to 6.8 min.", "BoltzTraP2, band interpolation and Boltzmann transport, 5 runs (12 atoms, 8 bands): from 4 s (65 irreducible k-points) to 71 s (2,887 irreducible k-points) on 4 vCPUs (AMD EPYC), summing to 97 s.", "Together these used 1.9 vCPU-hours."]}}